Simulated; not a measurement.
{"formula": "K4Zn2GeSi", "space_group": "Amm2", "property": "Bader charges", "method": {"name": "r²SCAN, with Bader's analysis of the density", "program": "our DFT code", "known_error": "In our tests on over 100 crystals, our DFT code's and VASP's mean charges of an element differed by 0.01 e in the median, and by about 0.3 e at most, in perchlorates, where our DFT code's match a calculation with all the electrons."}, "notes": ["A Bader charge is not an oxidation state: in a salt it's usually smaller, and in an alloy it also counts how the atoms share the space.", "Our own script averages the atoms' charges, and gives any maximum of the density on a bond between two like atoms of a non-metal or metalloid to those atoms."], "structure": {"cell": {"a": 6.067, "b": 10.425, "c": 7.776}, "sites": [["K", "4d", 0, 0.1679, 0], ["K", "4e", 0.5, 0.1685, 0.2875], ["Zn", "4c", 0.2518, 0, 0.6459], ["Ge", "2a", 0, 0, 0.4079], ["Si", "2b", 0.5, 0, 0.878]], "relaxed_in": "r²SCAN", "starting_structure": "a calculated one from the Open Quantum Materials Database"}, "values": {"mean_charges_e": {"K": 0.73, "Zn": -0.24, "Ge": -1.27, "Si": -1.17}, "mean_basin_volumes_Å3": {"K": 24.6, "Zn": 29.4, "Ge": 44.9, "Si": 43.9}}, "ground_state": {"method": "r²SCAN", "program": "our DFT code", "energy_above_hull_meV_per_atom": 0, "magnetic_order": "none"}, "notes_on_the_results": {"notes": ["The remaining notes are on the crystal's structure and ground state.", "At its size, the gap in r²SCAN is typically 20 to 40% too narrow, by our tests, and can be under half the real one."]}, "run_times": {"this_property": ["Our DFT code, r²SCAN single point with Bader charges (8 atoms, 144 k-points): 19 s on 4 vCPUs (Intel Xeon)."]}}